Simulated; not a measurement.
{"formula": "Cu2MnAlSe4", "space_group": "I-42m", "property": "magnetic ground state among collinear orders", "method": {"name": "r²SCAN", "program": "dft", "known_error": "On metals of V to Ni other than oxides and halides in our tests, it told rightly whether a magnet has a net moment or is an antiferromagnet in 82 of 96, made strong magnets' net moments 14% too large on average, and gave moments to 13 of 22 that have no magnetic order. Its competing phases and elements may have used one too. Put on one zero, their energies agreed within 0.13 meV per atom in nine of ten, but about one magnetic run in fifty ended in another state."}, "notes": ["The moments are spins alone, and a site's is that within a sphere whose radius is about 0.4 of its atom's shortest bond.", "The polarisation is averaged over about 0.1 eV.", "Without a U, r²SCAN can turn an insulating sulfide or selenide with moments into a metal, as r²SCAN did GaV₄S₈ in our tests, though most such metals had no gap in HSE06 either.", "r²SCAN can give a metal moments that are too large, or that the real one lacks, and can choose the wrong order."], "caution": "Some of these results are doubtful; see the notes after them.", "structure": {"cell": {"a": 5.619, "c": 11.164}, "sites": [["Cu", "4d", 0, 0.5, 0.25], ["Mn", "2a", 0, 0, 0], ["Al", "2b", 0, 0, 0.5], ["Se", "8i", 0.2426, 0.2426, 0.3716]], "relaxed_in": "r²SCAN", "starting_structure": "a calculated one from the Alexandria database"}, "values": {"magnetic_order": "ferromagnetic", "kind_of_order_is_decided_in_this_method": true, "net_moment_μB_per_formula_unit": 4.0, "magnetisation_T": 0.26, "site_moments_μB": {"Cu": -0.17, "Mn": 4.14, "Se": -0.05}, "spin_polarisation_at_fermi_level_percent": 100, "whole_band_gap_of_the_insulating_spin_eV": 1.95, "list_of_orders": [{"order": "parallel spins", "energy_meV_per_magnetic_atom": 0}, {"order": "spins opposed in 1/4 of the Mn–Mn pairs at 5.62 Å and 1/4 at 6.85 Å", "energy_meV_per_magnetic_atom": 40}, {"order": "spins opposed in all of the Mn–Mn pairs at 5.62 Å and half at 6.85 Å", "energy_meV_per_magnetic_atom": 76}, {"order": "spins opposed in half of the Mn–Mn pairs at 5.62 Å and half at 6.85 Å", "energy_meV_per_magnetic_atom": 89}]}, "ground_state": {"method": "r²SCAN", "program": "dft", "energy_above_hull_meV_per_atom": 8}, "notes_on_the_results": {"notes": ["By their coarse meshes of k-points, the list's energies can be several meV off.", "This is the lowest state found from seven collinear starts. The list's distances and energies, per Mn, are from rougher runs with fewer k-points, on the structure relaxed from parallel spins. With the two compared states relaxed and with the full k-points, the best other state of short period (spins opposed in all of the pairs at 5.62 Å and half at 6.85 Å) lies 68 meV per Mn higher. An order that turns over less often, as with two layers up and two down, or unevenly, as with one spin in four, lies closer to parallel spins, at +40 meV per Mn in the rougher runs, but isn't counted as the best other state. The list leaves out further states, from +93 up.", "The Mn ions lie on a symmetry axis and, by a rough count from the net moment, may have their d level partly filled. Uniform strains that split it led to no clearly lower state, but no run started from a Jahn–Teller distortion that alternates from ion to ion. So r²SCAN could have missed a gap that needs such a distortion, or an order of the orbitals or charges.", "It is a half-metal, with its gap in the minority spin."]}}